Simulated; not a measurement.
{"formula": "Zr5CSb3", "space_group": "P6_3/mcm", "property": "Raman spectrum", "method": {"name": "harmonic modes at Γ, from force constants by perturbation theory in r²SCAN", "program": "The DFT code, with our own scripts for the modes and their symmetries", "known_error": "In our tests on 8 metals, half of 23 measured Raman lines were met within 2.1%, but three were 13 to 15% off."}, "notes": ["The lines' areas aren't calculated.", "The k-points can move a metal's low modes far: in our tests a denser mesh raised one by half in one metal, and made a large imaginary one real in another.", "The values leave out spin–orbit coupling."], "caution": "Some of these results are doubtful; see the notes after them.", "values": {"lines_allowed_by_symmetry": 10, "strongest_line_cm-1": null, "strongest_line_percent_of_area": null, "strongest_line_efficiency_1e-9_per_cm_per_sr": null, "total_efficiency_1e-9_per_cm_per_sr": null, "lines": [{"frequency_cm-1": 82, "symmetry": "E2g", "kinetic_energy_and_motion": "Zr 57%, Sb 43%"}, {"frequency_cm-1": 88, "symmetry": "E1g", "kinetic_energy_and_motion": "Zr 71%, Sb 29%"}, {"frequency_cm-1": 113, "symmetry": "E1g", "kinetic_energy_and_motion": "Zr 50%, Sb 50%"}, {"frequency_cm-1": 134, "symmetry": "E2g", "kinetic_energy_and_motion": "Zr 78%, Sb 22%"}, {"frequency_cm-1": 154, "symmetry": "A1g", "kinetic_energy_and_motion": "Sb 97%"}, {"frequency_cm-1": 159, "symmetry": "E2g", "kinetic_energy_and_motion": "Sb 59%, Zr 41%"}, {"frequency_cm-1": 191, "symmetry": "E2g", "kinetic_energy_and_motion": "Zr 50%, Sb 50%"}, {"frequency_cm-1": 207, "symmetry": "A1g", "kinetic_energy_and_motion": "Zr 97%"}, {"frequency_cm-1": 214, "symmetry": "E2g", "kinetic_energy_and_motion": "Zr 74%, Sb 26%"}, {"frequency_cm-1": 214, "symmetry": "E1g", "kinetic_energy_and_motion": "Zr 79%, Sb 21%"}], "optical_modes_by_where_symmetry_allows_them": {"Raman": "2A1g + 3E1g + 5E2g", "infrared": "3A2u + 5E1u", "neither Raman nor infrared": "3A2g + B1g + 4B1u + 2B2g + 2B2u + 4E2u"}}, "structure": {"cell": {"a": 8.406, "c": 5.871}, "sites": [["Zr", "4d", "1/3", "2/3", 0], ["Zr", "6g", 0.2202, 0, 0.25], ["C", "2b", 0, 0, 0], ["Sb", "6g", 0.5958, 0, 0.25]], "relaxed_in": "r²SCAN", "starting_structure": "a calculated one from the Materials Project"}, "ground_state": {"method": "r²SCAN", "program": "dft", "energy_above_hull_meV_per_atom": 0, "magnetic_order": "none"}, "notes_on_the_results": {"notes": ["In r²SCAN the crystal has no gap, so any laser would be in resonance.", "A separate calculation of its harmonic spectrum, by frozen waves, found no imaginary mode at its own wavevectors."]}, "run_times": {"this_property": ["r²SCAN DFPT Γ-point phonons with their ground state (18 atoms, 324 k-points): 51 min on 16 vCPUs (Intel Xeon)."]}}